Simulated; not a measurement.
{"fragment": "SiH3SiH2", "formula": "Si2H5", "covered_by": "O*, 23 in the cell, or 17.0 a nm²", "face": "Mo₃Si(110)", "about": "Part of a network of reactions for the thermal atomic layer deposition of Mo3Si on itself. The slab was cut from the crystal at rev-vdW-DF2's lattice (a = 4.891 Å), and is 6.7 Å thick, with its lowest 44% of atoms held and Si outermost. In rev-vdW-DF2 it had the lowest surface energy of 15 endings of 5 low-index faces that aren't polar, each in its smallest cell, at chemical potentials midway between those of the film's equilibria with its two neighbouring solids. In rev-vdW-DF2's tests of this slab with Cl, CO and an adatom, a finer k-mesh than the energies' moved an energy of adsorption by up to 0.008 eV (0.5%), a wider cell (where the site was the same) by 0.005 eV (0.3%), and more held layers by 0.05 eV (3.1%), where the percentages are of those energies' mean size.", "method": "Plane-wave PAW DFT in our DFT code. rev-vdW-DF2 made the structures and vibrations, from starts that learned potentials proposed, and r²SCAN+rVV10, optB88-vdW and RPBE are single points on those structures. optB88-vdW is close kin to rev-vdW-DF2, so their agreement shows little. RPBE has no dispersion, so it binds large fragments too weakly, to the slab and to each other. A star marks what is adsorbed. Energies are electronic, with no zero-point energy unless they say so. PET-MAD ran with D3 dispersion. The slab is Mo48Si24, with its lowest 32 atoms held, in a cell of 1.35 nm² by 25 Å, with a dipole correction. Its k-mesh is 2×2 shifted for structures and 3×3 shifted for energies, which are extrapolated from a Gaussian smearing of 0.2 eV. Each energy had a search for lower electronic states. rev-vdW-DF2's also tested for a magnet, and the other methods have spin only where it found one. In a bond or a structure the slab's atoms are marked (s) and the layer's (l), and z is from the slab's highest atom under the layer alone. Atoms count as bonded within 1.22 times the sum of their covalent radii plus 0.1 Å, and hollows of different stacking aren't told apart. Wavenumbers are with the slab held still, so by the reduced mass the stretch of a bond to one of its atoms is too low, by up to about half where that atom is much the lighter. The layer is held still too, so the stretch of a heavy atom's bond to one of its light atoms can be several times too low. The layer's copies are spectators, and whatever the equation names is added to them. Every structure has that same count, which stay whole on the slab but are arranged anew, and its energy is taken against the layer alone, as its own search arranged it, which needn't be the lowest way. What is added can squeeze the spectators into the rest of a small cell, which can cost more than on a wide face at this coverage. Only a metal atom that is added, bare or in a complex, may bond to spectators, and not if one of its ligands is their like. Any other bond to one counts as another species, and so as another step. Whether such a layer would form, or last at a process's temperature, isn't tested here.", "the_layer_alone_in_rev-vdW-DF2": {"copies_by_their_bonds": {"O to 2 Mo and 1 Si": 15, "O to 1 Mo and 1 Si": 3, "O to 2 Si": 2, "O to 1 Mo and 2 Si": 1, "O to 4 Mo and 1 Si": 1, "O to 3 Mo and 1 Si": 1}, "copies_under_a_slab_atom": 3, "it_rebuilds_the_face": "It moves atoms of the slab by up to about 1.2 Å."}, "known_errors": ["Against 9 binding energies of H, O and small molecules on Ru, Rh and Ir, derived from measurements, the mean absolute error was 0.33 eV (29% of the mean size) in rev-vdW-DF2, 0.49 (43%) in r²SCAN+rVV10, 0.33 (29%) in optB88-vdW and 0.29 (25%) in RPBE. In rev-vdW-DF2, all of them were too strong. RPBE's error is mostly that of NH₃ and two alkanes, which it binds too weakly or not at all. In rev-vdW-DF2, 7 differences between them of over 0.2 eV (0.61 on average) were 25% off, and 100% had the right sign. So rev-vdW-DF2 missed our pass mark (0.2 eV and 25%, with differences under 50% off and 85% right in sign). Trends between faces are barely tested. No measured case had a halogen, a precursor or a large ligand, or was on Mo or a compound.", "That check is of clean faces. Among spectators only two values were checked, water's binding among O on Ru and CO's barrier to burning among O on Rh (with 0.44 of a layer, against the measured 0.5), and the mean absolute error was 0.18 eV (20% of the mean size) in rev-vdW-DF2, 0.33 (37%) in r²SCAN+rVV10, 0.18 (21%) in optB88-vdW and 0.27 (30%) in RPBE. These are too few for a pass.", "A lower arrangement may exist. A fragment that is no step's reactant has seldom had such a start.", "Of 161 random states and tops on covered faces, a search twice as long from another seed found one lower by over 0.1 eV for 29 (18%), by 1.12 eV at most, and only a higher one for 25. It found one for 1 of the 2 that had none.", "In 14 random cases with no spin in the narrower cells, VASP's r²SCAN+rVV10 gave the saddles' heights over their two ends within 0.008 eV of this program's on average (1.0% of their mean size), and 0.04 eV at worst."], "search": "The learned potential PET-MAD relaxed 120 starts, and then 160 changes to the lowest. Some were set aside, as two spectators came within bonding distance (55 starts); it bonded to a spectator (37 starts); one of the slab's atoms left its site (23 starts). Another learned potential relaxed the lowest again. DFT relaxed 3 of the proposed structures.", "reaction": "2 SiH4(g) → SiH3SiH2* + 1.5 H2(g)", "its_energy_eV": {"covered": {"r²SCAN+rVV10": -2.11, "optB88-vdW": -1.84, "RPBE": -1.24, "signs": "agree"}, "clean": {"rev-vdW-DF2": -1.93, "r²SCAN+rVV10": -2.07, "optB88-vdW": -1.66, "RPBE": -1.08}}, "rise_from_the_clean_face_eV": {"r²SCAN+rVV10": -0.04, "optB88-vdW": -0.18, "RPBE": -0.16, "signs": "differ"}, "in_rev-vdW-DF2": {"bonded": "Si to 1 Si", "bonded_on_the_clean_face": "Si to 2 Mo and 1 Si; H to 1 Mo (×2); Si to 2 Mo and 2 Si", "bonds_to_the_slab_Å": {"Si1–Si(s)": [2.33]}, "own_bonds_Å": {"Si1–H2": 1.5, "Si1–H3": 1.5, "Si1–Si4": 2.35, "Si4–H5": 1.49, "Si4–H6": 1.49, "Si4–H7": 1.49}, "bader_charge_e": 0.52, "bader_charges_e": {"Si1": 1.52, "H2": -0.62, "H3": -0.61, "Si4": 2.12, "H5": -0.61, "H6": -0.64, "H7": -0.64}, "work_function_eV": {"the_layer_alone": 6.09, "with_it": 5.51}, "wavenumbers_cm-1": "41 67 74 111 168 284 330 424 495 506 653 678 836 887 915 922 2137 2149 2154 2165 2199", "to_the_nearest_spectators_Å": ["H5–O(l) 2.66", "H6–O(l) 3.04", "H3–O(l) 3.15"], "structure_Å": "Si1 0.00 0.00 2.60; H2 -0.33 -1.03 3.63; H3 -1.08 1.03 2.59; Si4 2.15 0.92 2.86; H5 2.16 2.31 2.32; H6 3.14 0.07 2.15; H7 2.46 0.93 4.32; Si(s) -0.24 -1.10 0.56; O(l) 2.26 4.01 0.28; O(l) 4.60 0.06 -0.52; O(l) -2.47 3.03 0.60"}, "run_times": ["a search for a fragment's layers with the learned potential PET-MAD (104 atoms): 3,660 s on 16 vCPUs (AMD EPYC).", "anneals by molecular dynamics, and relaxations with a learned potential, and not DFT (95 atoms): 125 s on one shared H100.", "relaxations with a learned potential, and not DFT, 2 runs (95 to 102 atoms): 1 to 3 s each on one shared H100.", "rev-vdW-DF2 relaxation of a slab in our DFT code, 8 runs (95 to 102 atoms): 95 to 262 s each on 16 vCPUs (AMD EPYC, Intel Xeon).", "rev-vdW-DF2 single point on a slab in our DFT code, with a search for lower electronic states, 6 runs (95 to 102 atoms): 26 to 1,166 s each on 16 vCPUs (AMD EPYC, Intel Xeon).", "a search for a fragment's poses with the learned potential PET-MAD (79 atoms): 148 s on 16 vCPUs (AMD EPYC).", "a search for a fragment's poses among spectators with the learned potential PET-MAD (102 atoms): 4,520 s on 16 vCPUs (Intel Xeon).", "r²SCAN+rVV10 single point on a slab in our DFT code, with a search for lower electronic states, 3 runs (95 to 102 atoms): 189 to 768 s each on 16 vCPUs (AMD EPYC, Intel Xeon).", "optB88-vdW single point on a slab in our DFT code, with a search for lower electronic states, 3 runs (95 to 102 atoms): 69 to 142 s each on 16 vCPUs (AMD EPYC, Intel Xeon).", "RPBE single point on a slab in our DFT code, with a search for lower electronic states, 3 runs (95 to 102 atoms): 52 to 66 s each on 16 vCPUs (AMD EPYC, Intel Xeon).", "rev-vdW-DF2 force constants of an adsorbate by finite differences in our DFT code, 2 runs (102 atoms): 425 to 439 s each on 16 vCPUs (AMD EPYC, Intel Xeon)."]}